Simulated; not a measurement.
{"step": "SiCl2CH3* → CH3* + SiCl2*", "face": "HfSi(210)", "about": "Part of a network of reactions for the thermal atomic layer deposition of HfSi on itself. The slab was cut from the crystal at rev-vdW-DF2's lattice (a = 6.878, b = 3.778, c = 5.234 Å), and is 6.0 Å thick, with its lowest 42% of atoms held and Si outermost. In rev-vdW-DF2 it had the lowest surface energy of 39 endings of 9 low-index faces that aren't polar, each in its smallest cell, at chemical potentials midway between those of the film's equilibria with its two neighbouring solids. In rev-vdW-DF2's tests of this slab with Cl, CO and an adatom, a finer k-mesh than the energies' moved an energy of adsorption by up to 0.004 eV (0.2%), a wider cell (where the site was the same) by 0.009 eV (0.5%), and more held layers by 0.07 eV (4.1%), where the percentages are of those energies' mean size.", "method": "Plane-wave PAW DFT in our DFT code. rev-vdW-DF2 made the structures and vibrations, from starts that learned potentials proposed, and r²SCAN+rVV10, optB88-vdW and RPBE are single points on those structures. optB88-vdW is close kin to rev-vdW-DF2, so their agreement shows little, and RPBE has no dispersion, so it binds large fragments too weakly. A star marks what is adsorbed. Each fragment is alone in its cell on a clean face, where a film that grows is crowded and rough. Energies are electronic, with no zero-point energy unless they say so. The slab is Hf24Si24, with its lowest 20 atoms held, in a cell of 1.07 nm² by 22.5 Å, with a dipole correction. Its k-mesh is 2×2 shifted for structures and 3×3 for energies, which are extrapolated from a Gaussian smearing of 0.2 eV. Each energy had a search for lower electronic states. rev-vdW-DF2's also tested for a magnet, and the other methods have spin only where it found one. Wavenumbers are with the slab held still, so by the reduced mass the stretch of a bond to one of its atoms is too low, by up to about half where that atom is much the lighter. Reactants and products are each at their lowest found, and apart, from runs that aren't among those timed here. Atoms count as bonded within 1.22 times the sum of their covalent radii plus 0.1 Å, and hollows of different stacking aren't told apart.", "search": "The learned potential PET-MAD began 18 scans and 40 guesses with the bonds half made, and refined the lowest, which it also tried at 24 other places. Another learned potential climbed from 32 copies of the lowest tops. DFT tried 3 of the lowest paths, and a lower one may exist. Moves between sites and conformers are taken to be faster than the step. One calculator jumped between all these structures, which is the likely cause of any warning on its trajectory's energy.", "known_errors": ["Against 15 barriers of small molecules on Ru, Rh, Ir and NiAl, derived from measurements (three are those of functionals that match molecular beams, one of them RPBE), the mean absolute error was 0.41 eV (46% of the mean size) in rev-vdW-DF2, 0.50 (55%) in r²SCAN+rVV10, 0.35 (39%) in optB88-vdW and 0.16 (18%) in RPBE. On average rev-vdW-DF2 put the 7 from the gas 0.56 eV (77%) too low, the 5 splittings on the surface 0.29 eV (31%) too low and the 3 recombinations 0.28 eV (22%) too high. In rev-vdW-DF2, 29 differences between them of over 0.2 eV (0.87 on average) were 58% off, and 86% had the right sign. So rev-vdW-DF2 missed our pass mark (0.2 eV and 25%, with differences under 50% off and 85% right in sign). RPBE met it. Trends between faces are barely tested. No measured case had a halogen, a precursor or a large ligand, or was on Mo or a silicide.", "A random 162 steps were searched again on PET-MAD alone, about three times as hard and from another seed. In rev-vdW-DF2 its top was over 0.1 eV lower (about 14% of a typical barrier) in 24, and that much higher in 11. Only 10 of the lower ones were converged saddles that lead to the products, and those were at most 0.5 eV lower.", "As a test of the program alone, VASP made r²SCAN+rVV10 single points on the same structures for 1099 steps of smaller fragments without spin. Its barriers differed from our DFT code's by a mean 0.004 eV (0.6% of their mean size), and by at most 0.03."], "outcome": "The top is a saddle that was converged on DFT's forces, with a negative curvature along its mode. DFT relaxations from its two sides gave the structures before and after it. Those could stop at 0.05 eV/Å, so either may be a shelf and no true minimum.", "top_above_the_reactants_eV": {"rev-vdW-DF2": 1.35, "r²SCAN+rVV10": 1.45, "optB88-vdW": 1.35, "RPBE": 1.33, "range": "0.12 eV, 9% of their mean size (0.10 eV without RPBE)"}, "reaction_energy_eV": {"rev-vdW-DF2": 0.83, "r²SCAN+rVV10": 0.94, "optB88-vdW": 0.94, "RPBE": 1.12, "range": "0.29 eV, 30% of their mean size (0.11 eV without RPBE)", "signs": "agree"}, "rates": {"about": "By transition-state theory, at kT/h over the highest in free energy of the top and the two sides, with no tunnelling, diffusion or count of equivalent paths. Where two fragments meet, a constant is per site, and is to be multiplied by both coverages. The adsorbate's atoms vibrate harmonically on a rigid slab, with imaginary modes and those under 50 cm⁻¹ raised to that, which understates the entropy of what is loosely bound.", "°C": [200, 300, 400], "forward": {"rev-vdW-DF2_zero_point_change_to_the_top_eV": -0.07, "rev-vdW-DF2_prefactor_over_the_top_at_300_°C_per_s": "6.9e+12", "log10_rate_constant_per_s": {"rev-vdW-DF2": [-0.8, 1.6, 3.3], "r²SCAN+rVV10": [-1.9, 0.7, 2.5], "optB88-vdW": [-0.8, 1.6, 3.3], "RPBE": [-0.6, 1.8, 3.5], "range": [1.3, 1.1, 1.0], "range_without_RPBE": [1.1, 0.9, 0.8]}}, "backward": {"rev-vdW-DF2_zero_point_change_to_the_top_eV": -0.03, "rev-vdW-DF2_prefactor_over_the_top_at_300_°C_per_s": "1.4e+13", "log10_rate_constant_per_s": {"rev-vdW-DF2": [7.9, 8.8, 9.5], "r²SCAN+rVV10": [7.9, 8.8, 9.5], "optB88-vdW": [9.0, 9.8, 10.3], "RPBE": [11.2, 11.6, 11.8], "range": [3.3, 2.8, 2.3], "range_without_RPBE": [1.1, 1.0, 0.8]}}}, "in_rev-vdW-DF2": {"apart": {"SiCl2CH3*": "Si to 1 Hf; Cl to 1 Hf (×2)", "CH3*": "C to 2 Hf and 1 Si; H to 1 Hf (×2)", "SiCl2*": "Cl to 1 Hf (×2); Si to 3 Hf and 1 Si"}, "along_the_path": {"before": {"eV_against_the_top_on_the_structures_mesh": -0.91, "parting_C1–Si5_Å": 1.89, "bonded": "Si to 1 Hf; Cl to 1 Hf"}, "top": {"eV_against_the_top_on_the_structures_mesh": 0.0, "parting_C1–Si5_Å": 3.03, "bonded": "C to 1 Hf; Si to 1 Hf; Cl to 1 Hf"}, "after": {"eV_against_the_top_on_the_structures_mesh": -0.3, "parting_C1–Si5_Å": 4.34, "bonded": "C to 1 Hf; Si to 2 Hf and 1 Si; Cl to 1 Hf"}}, "at_the_top": {"bonds_to_the_slab_Å": {"C1–Hf(s)": [2.27], "Si5–Hf(s)": [2.54], "Cl6–Hf(s)": [2.69]}, "own_bonds_Å": {"C1–H2": 1.13, "C1–H3": 1.1, "C1–H4": 1.1, "Si5–Cl6": 2.25, "Si5–Cl7": 2.08}, "bader_charge_e": -0.92, "bader_charges_e": {"C1": -0.5, "H2": -0.03, "H3": 0.01, "H4": 0.01, "Si5": 1.03, "Cl6": -0.72, "Cl7": -0.72}, "work_function_eV": {"clean": 4.4, "with_it": 4.74}, "d_band_centre_of_the_bonded_atoms_when_clean_eV": 1.4, "largest_move_of_a_slab_atom_Å": 0.31, "wavenumbers_cm-1": "83i 56 60 95 119 132 168 178 208 236 337 357 460 512 528 1117 1328 1387 2729 2979 3035", "structure_Å": "C1 0.00 0.00 2.12; H2 -0.08 -1.12 2.02; H3 -0.89 0.30 2.70; H4 0.90 0.20 2.72; Si5 0.18 2.97 1.58; Cl6 -1.90 3.55 2.21; Cl7 1.06 3.05 3.47; Hf(s) 0.16 -0.10 -0.14; Hf(s) 0.80 3.13 -0.87; Hf(s) -2.21 4.48 -0.29"}}, "run_times": ["a search for a fragment's poses with the learned potential PET-MAD (55 atoms): 278 s on 16 vCPUs (AMD EPYC).", "a search for a step's saddles with the learned potential PET-MAD (55 atoms): 933 s on 16 vCPUs (AMD EPYC).", "rev-vdW-DF2 search for a saddle and its ends in our DFT code, with the learned potential PET-MAD choosing the steps, 2 runs (55 atoms): 461 to 753 s each on 16 vCPUs (AMD EPYC, Intel Xeon).", "rev-vdW-DF2 relaxation of a slab in our DFT code (48 atoms): 69 s on 16 vCPUs (Intel Xeon).", "rev-vdW-DF2 single point on a slab in our DFT code, with a search for lower electronic states, 3 runs (48 to 55 atoms): 25 to 302 s each on 16 vCPUs (AMD EPYC, Intel Xeon).", "r²SCAN+rVV10 single point on a slab in our DFT code, with a search for lower electronic states, 2 runs (48 to 55 atoms): 90 to 380 s each on 16 vCPUs (AMD EPYC, Intel Xeon).", "optB88-vdW single point on a slab in our DFT code, with a search for lower electronic states, 2 runs (48 to 55 atoms): 46 to 50 s each on 16 vCPUs (AMD EPYC).", "RPBE single point on a slab in our DFT code, with a search for lower electronic states, 2 runs (48 to 55 atoms): 24 to 43 s each on 16 vCPUs (AMD EPYC).", "searches for saddles and their ends with a learned potential, and not DFT (55 atoms): 17 s on one shared H100.", "rev-vdW-DF2 force constants of an adsorbate by finite differences in our DFT code, 2 runs (55 atoms): 236 to 261 s each on 16 vCPUs (AMD EPYC, Intel Xeon)."]}